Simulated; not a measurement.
{"formula": "C30H12F6N2O2S4", "space_group": "P-1", "property": "electric field gradients and quadrupole couplings", "method": {"name": "r²SCAN+rVV10", "program": "dft", "known_error": "In our tests on 74 crystals, 83 quadrupole couplings of various elements lay typically 10% from the measured ones, and within 25% four times in five, though small ones can be far off."}, "notes": ["The gradients are for atoms at rest. Vzz is the tensor's principal value of largest size. A coupling is the size of eQVzz/h, for the isotope's tabulated quadrupole moment Q (Stone, IAEA, INDC(NDS)-0833, 2021). A site's number counts its element's sites in the structure's order.", "Our tests had no ²H, and no ¹⁴N in a molecule. Where water or a CH₃, NH₃ or NH₄ group turns, a measured coupling is an average, and can be far smaller."], "caution": "Some of these results are doubtful; see the notes after them.", "values": {"sites": {"C1": {"Vzz_1e21_V_per_m2": 2.74, "asymmetry": 0.15}, "C2": {"Vzz_1e21_V_per_m2": 3.93, "asymmetry": 0.1}, "C3": {"Vzz_1e21_V_per_m2": 2.42, "asymmetry": 0.7}, "C4": {"Vzz_1e21_V_per_m2": 3.09, "asymmetry": 0.2}, "C5": {"Vzz_1e21_V_per_m2": 3.09, "asymmetry": 0.13}, "C6": {"Vzz_1e21_V_per_m2": 2.26, "asymmetry": 0.21}, "C7": {"Vzz_1e21_V_per_m2": -2.04, "asymmetry": 0.47}, "C8": {"Vzz_1e21_V_per_m2": -2.43, "asymmetry": 0.08}, "C9": {"Vzz_1e21_V_per_m2": -1.95, "asymmetry": 0.8}, "C10": {"Vzz_1e21_V_per_m2": 3.19, "asymmetry": 0.15}, "C11": {"Vzz_1e21_V_per_m2": 2.33, "asymmetry": 0.46}, "C12": {"Vzz_1e21_V_per_m2": -1.89, "asymmetry": 0.99}, "C13": {"Vzz_1e21_V_per_m2": -4.14, "asymmetry": 0.08}, "C14": {"Vzz_1e21_V_per_m2": -2.21, "asymmetry": 0.04}, "C15": {"Vzz_1e21_V_per_m2": -1.85, "asymmetry": 0.66}, "H1": {"Vzz_1e21_V_per_m2": 2.83, "asymmetry": 0.04, "isotope": "2H", "quadrupole_coupling_size_MHz": 0.196, "highest_NQR_line_MHz": 0.149}, "H2": {"Vzz_1e21_V_per_m2": 2.88, "asymmetry": 0.06, "isotope": "2H", "quadrupole_coupling_size_MHz": 0.199, "highest_NQR_line_MHz": 0.152}, "H3": {"Vzz_1e21_V_per_m2": 2.84, "asymmetry": 0.08, "isotope": "2H", "quadrupole_coupling_size_MHz": 0.196, "highest_NQR_line_MHz": 0.151}, "H4": {"Vzz_1e21_V_per_m2": 2.79, "asymmetry": 0.06, "isotope": "2H", "quadrupole_coupling_size_MHz": 0.193, "highest_NQR_line_MHz": 0.147}, "H5": {"Vzz_1e21_V_per_m2": 2.87, "asymmetry": 0.07, "isotope": "2H", "quadrupole_coupling_size_MHz": 0.198, "highest_NQR_line_MHz": 0.152}, "H6": {"Vzz_1e21_V_per_m2": 2.82, "asymmetry": 0.09, "isotope": "2H", "quadrupole_coupling_size_MHz": 0.195, "highest_NQR_line_MHz": 0.15}, "O": {"Vzz_1e21_V_per_m2": -17.6, "asymmetry": 0.16, "isotope": "17O", "quadrupole_coupling_size_MHz": 10.9, "highest_NQR_line_MHz": 3.26}, "N": {"Vzz_1e21_V_per_m2": -8.6, "asymmetry": 0.11, "Vzz_axis": "at 58° to its shortest bond (to C)", "isotope": "14N", "quadrupole_coupling_size_MHz": 4.25, "highest_NQR_line_MHz": 3.31}, "S1": {"Vzz_1e21_V_per_m2": 15.9, "asymmetry": 0.59, "isotope": "33S", "quadrupole_coupling_size_MHz": 26.7, "highest_NQR_line_MHz": 14.1}, "S2": {"Vzz_1e21_V_per_m2": 16.3, "asymmetry": 0.48, "isotope": "33S", "quadrupole_coupling_size_MHz": 27.3, "highest_NQR_line_MHz": 14.2}, "F1": {"Vzz_1e21_V_per_m2": 27.4, "asymmetry": 0.07}, "F2": {"Vzz_1e21_V_per_m2": 27.2, "asymmetry": 0.05}, "F3": {"Vzz_1e21_V_per_m2": 27.2, "asymmetry": 0.06}}}, "structure": {"cell": {"a": 6.393, "b": 7.623, "c": 14.298, "alpha": 77.82, "beta": 81.25, "gamma": 65.77}, "sites": [["C", "2i", 0.0354, 0.1422, 0.2348], ["C", "2i", 0.0423, 0.2917, 0.54], ["C", "2i", 0.0415, 0.3228, 0.191], ["C", "2i", 0.0901, 0.5711, 0.8873], ["C", "2i", 0.0946, 0.9329, 0.8006], ["C", "2i", 0.1308, 0.589, 0.5302], ["C", "2i", 0.1675, 0.3949, 0.5647], ["C", "2i", 0.1812, 0.4044, 0.2237], ["C", "2i", 0.2183, 0.829, 0.8806], ["C", "2i", 0.2168, 0.648, 0.9236], ["C", "2i", 0.2654, 0.6548, 0.5712], ["C", "2i", 0.3333, 0.6152, 0.2266], ["C", "2i", 0.3439, 0.9172, 0.9234], ["C", "2i", 0.4047, 0.51, 0.6377], ["C", "2i", 0.4396, 0.4796, 0.3036], ["H", "2i", 0.0895, 0.4295, 0.9196], ["H", "2i", 0.0996, 0.072, 0.7663], ["H", "2i", 0.13, 0.0601, 0.2974], ["H", "2i", 0.2537, 0.8038, 0.5558], ["H", "2i", 0.3107, 0.5688, 0.9864], ["H", "2i", 0.3612, 0.7483, 0.1993], ["O", "2i", 0.0752, 0.1213, 0.5742], ["N", "2i", 0.1909, 0.5732, 0.1833], ["S", "2i", 0.3557, 0.2864, 0.3192], ["S", "2i", 0.3703, 0.2928, 0.6473], ["F", "2i", 0.2046, 0.0398, 0.983], ["F", "2i", 0.4383, 0.0222, 0.8558], ["F", "2i", 0.4841, 0.2188, 0.025]], "relaxed_in": "r²SCAN+rVV10", "starting_structure": "a measured one from the Crystallography Open Database"}, "ground_state": {"method": "r²SCAN+rVV10", "program": "dft", "energy_above_hull_meV_per_atom": 289, "magnetic_order": "none"}, "notes_on_the_results": {"notes": ["By Löwdin's projections, N's p orbital along the axis of Vzz holds 1.58 electrons, and the two across it 1.15 each on average. These counts move charge from anions to cations, so they compare only between sites with like neighbours, and to about 0.03 electron. In our tests such counts followed large changes of a gradient, but not always those of about 10%.", "Where the asymmetry is near 1, Vzz's sign and axis say little.", "The remaining notes are on the crystal's structure and ground state.", "In our tests on crystals of molecules, so narrow a gap in r²SCAN+rVV10 was typically 25 to 40% narrower than HSE06's, which may itself be too narrow."]}, "run_times": {"this_property": ["r²SCAN+rVV10 single point with electric field gradients (56 atoms, 72 k-points): 41 s on 16 vCPUs (Intel Xeon).", "r²SCAN+rVV10 single point (56 atoms, 72 k-points): 40 s on 16 vCPUs (AMD EPYC).", "Together these used 22 vCPU-minutes."]}}